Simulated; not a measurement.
{"subject": "2H-MoTe₂ with Sb on 1% of the Te sites (2.6×10²⁰ cm⁻³)", "series": ["Dopants on 1% of the Te sites of 2H-MoTe₂ (2.6×10²⁰ cm⁻³)", "Sb on Te in 2H-MoTe₂"], "host": {"name": "2H-MoTe₂", "space_group": "P6_3/mmc", "conventional_vectors_ang": {"a": [3.542, 0.0, 0.0], "b": [-1.771, 3.068, 0.0], "c": [0.0, 0.0, 14.181]}, "about": "Its lattice was relaxed beforehand in our DFT code, with r²SCAN+rVV10. It's the bulk layered crystal, and not a monolayer. Where the cell has several layers, only one holds a dopant.", "conduction_edge_at": "0.58 of the way from Γ to K", "valence_edge_at": "Γ"}, "cell": {"about": "One neutral dopant in a periodic cell with the undoped lattice, so the dopants form an ordered array, all of them substitutional, with no pairs, clusters or compensating defects. It doesn't show whether so much can be dissolved, or how much of it would be active in a real sample. In particular, one neutral dopant can't form a negative DX centre by taking another's electron.", "formula": "Mo50Te99Sb", "nearest_dopants_apart_ang": 14.2, "vectors_ang": [[0.0, 0.0, -14.181], [8.856, -15.338, 0.0], [-8.856, -15.338, 0.0]]}, "structure": {"method": "r²SCAN+rVV10 in VASP 6.6.1 (our patched build), on a k-mesh of 3×3×3, through Γ, with our own optimiser. PBEsol first relaxed 6 starts with no symmetry in a cell of 72 atoms: the dopant on its site, with its neighbours moved out or in, with a bond broken in either of two ways, and shaken. r²SCAN+rVV10 then relaxed the lowest few there, each with the symmetry that it nearly had, and the best once more with no symmetry and a bond stretched. The lowest, and up to three others that might be lower at this concentration, were then relaxed in this cell. A form with less symmetry is taken only if it's lower by about 0.03 eV. In r²SCAN+rVV10, a dopant whose valence differs from the replaced atom's began with a moment, and unless one is given lost it, or was lower without it. A hybrid's own relaxation, which wasn't run, might trap a carrier that this leaves free.", "site": "Te site, beside 3 Mo", "point_group": "3m", "keeps_the_site's_symmetry": true, "dopant's_move_ang": 0.05, "bonds_ang": ["Mo 2.751", "Mo 2.751", "Mo 2.751"], "the_replaced_atom's_bonds_ang": ["Mo 2.722", "Mo 2.722", "Mo 2.722"], "atoms_near_the_dopant_ang": ["Sb 0.000 0.000 0.000", "Mo 0.000 2.044 1.841", "Mo -1.770 -1.022 1.841", "Mo 1.770 -1.022 1.841", "Te -1.764 -3.060 0.045", "Te 1.768 3.058 0.045", "Te 1.764 -3.060 0.045", "Te 3.532 0.002 0.045", "Te -1.768 3.058 0.045", "Te -3.532 0.002 0.045", "Te 0.000 0.000 3.625", "Te 0.000 2.044 -3.425", "Te -1.770 -1.022 -3.425", "Te 1.770 -1.022 -3.425"]}, "lattice_strain": {"no_result": "It's left out, as this cell's k-mesh is too coarse. "}, "bands": {"method": "Each method is a self-consistent run in VASP 6.6.1 (our patched build) on the structure above, with a Gaussian smearing of 0.08 eV and no spin–orbit coupling. Our own script unfolds its orbitals by projecting them on the host's Bloch states. A doped cell's band edge is where most of the weight of the host's edge state has gone, so the dopant's own states may lie in the gap beyond it. Where the dopant splits degenerate states, an edge or valley is the mean of those that fold onto one k-point of the cell. Changes are from the same cell with no dopant, and an edge's own shift is against the mean potential at the cores of the host's atoms beyond the dopant's neighbours. A share on an atom is that of the weight within all the atoms' spheres. Carriers count as free where over half of their orbital (or 35%, if that gives a whole number of them) lies on the host's few states nearest the edge, or nearly all on its nearest dozen, and the edge itself holds some. Two filled orbitals that share one such state evenly count as one. The plane waves reach 330 eV, with the PAW files Mo_sv, Sb_GW and Te_GW. The undoped host's Fermi surface for that many carriers comes from fine k-meshes of its primitive cell, in the same method, at 0 K, and gives the rigid bands' values. The unfolded band's shift and slope at 2 pairs of k-points then give the values with the dopant, and those with the same carriers in a uniform background in its place. Those points lie away from the array's Bragg planes, on HSE06's surface for the nearest of 0.5, 1, 2 or 3 carriers in the cell. An ordered array also slows an orbital just by mixing in the host's states that it folds nearby, as a random alloy wouldn't. So the slope is divided by that which the same mixture of up to 14 of the nearest would have in the rigid bands. The Fermi level and the edges keep the array's repulsion between those states, except among nearly level ones, whose mean is taken. The optical mass is ne²/ε₀ωp², with ωp unscreened, so a measured plasma edge lies lower by about √ε∞. It has no enhancement by phonons. None of these functionals has the carriers' dynamical screening, which narrows a real doped crystal's gap, and only the hybrid has part of their exchange. The absorption edge is the lowest vertical transition that the carriers don't block, whether or not it's allowed, with no excitons or band tails. The band that holds no carriers is taken to shift as its edge does.", "known_error": "The masses missed our check against measured plasma energies: for 10 pairs of host and dopant, HSE06's median error was 32%, and the meta-GGAs' 19 to 34%. In HSE06, Mo in In₂O₃ got no mass, and counts as a miss. P in Ge was within 1%, Sn in In₂O₃ about 10% too light, C in GaAs 45% too heavy, and Nb in SrTiO₃ 65% too light. Two labs' masses for Al in ZnO themselves differ by a factor of 1.8. The rise of the absorption edge, or of the Fermi level over the valence edge, missed our check: for 10 donors in oxides and GaN, HSE06's was always above the measured one, by a median of 0.24 eV, or 82%, and the meta-GGAs' by 0.23 to 0.29 eV. It had the right order in 39 of the 41 pairs of one lab's samples that differ by over 0.05 eV. The gap's narrowing by carriers missed our check: for Si in β-Ga₂O₃ and Zn in GaAs, HSE06 gave only about 12% of that inferred from measurements, and the meta-GGAs about 5%. In our tests on F in ZnO and Al in Si, a cutoff of 620 eV with finer grids moved the meta-GGAs' change of gap, Fermi level and mass by at most 1%. For Al in 54 atoms of Si, a finer k-mesh moved HSE06's by 3%, 1% and under 1%. The array's shape matters. For 147 dopants in two shapes of cell, scaled to one concentration, r²SCAN's change of gap differed by a median of 0.012 eV (28% of it), and for one in ten by over 0.04 eV, or more than its own size. Between two shapes of cell, for 120 donors and acceptors in r²SCAN, the dopant's effect on the Fermi level differed by a median of 0.006 eV (2% of its depth), and for one in ten by over 0.04 eV (9%). Its effect on the mass differed by under 4% of the mass for nine in ten. ", "r²SCAN, a meta-GGA": {"k_mesh": "3×3×3, through Γ", "spin": "It was started with a moment, and lost it.", "outcome": "Each dopant gives 1 free hole to the host's valence band, or 2.6×10²⁰ cm⁻³.", "undoped_gap_eV": 0.879, "gap_change_eV": -0.024, "conduction_edge": {"shift_eV": 0.011, "weight_kept_percent": 99, "on_the_dopant_percent": 0.1}, "valence_edge": {"shift_eV": 0.034, "weight_kept_percent": 94, "on_the_dopant_percent": 3.0}, "next_valleys": [{"band": "conduction", "at": "K", "from_the_edge_when_undoped_eV": 0.138, "change_eV": -0.001}, {"band": "valence", "at": "K", "from_the_edge_when_undoped_eV": 0.071, "change_eV": 0.0}], "free_holes": {"with_the_dopant": {"fermi_level_below_the_valence_edge_eV": 0.07, "fermi_level_below_the_conduction_edge_eV": 0.924, "optical_mass_in_electron_masses": 1.33, "unscreened_plasma_energy_eV": 0.52}, "undoped_in_a_uniform_background": {"gap_change_eV": 0.003, "fermi_level_below_the_valence_edge_eV": 0.096, "optical_mass_in_electron_masses": 1.3, "unscreened_plasma_energy_eV": 0.525}, "undoped_with_rigid_bands": {"fermi_level_below_the_valence_edge_eV": 0.097, "optical_mass_in_electron_masses": 1.29, "optical_mass_by_axis": {"across c": 1.14, "along c": 1.77}, "unscreened_plasma_energy_eV": 0.526, "states_at_the_fermi_level_per_eV_cm3": 5.3e+21}, "rigid_bands'_change_with_spin_orbit_coupling": {"fermi_level's_depth_eV": -0.013, "optical_mass_percent": -10}}, "band_at_the_fermi_surface": {"slope_over_the_undoped_band's": 0.97, "at_each_pair_of_k_points": [0.97, 0.98], "with_only_the_seven_nearest_put_down_to_the_array": 0.88, "with_the_array's_own_slowing": 0.47, "weight_kept_percent": 65, "on_the_dopant_percent": 6.7, "mostly_in_its_shell": "p", "on_the_replaced_atom_when_undoped_percent": 0.3}, "notes": ["It may also have a state with a moment, as another method does. Their energies weren't compared.", "The mass with the dopant is rough, and may change much with the cell, since the band keeps only 65% of its weight at the sampled k-points."]}, "TASK, a meta-GGA made for band gaps": {"k_mesh": "3×3×3, through Γ", "spin": "It was started with a moment, and lost it.", "outcome": "Each dopant gives 1 free hole to the host's valence band, or 2.6×10²⁰ cm⁻³.", "undoped_gap_eV": 1.086, "gap_change_eV": -0.027, "conduction_edge": {"shift_eV": 0.01, "weight_kept_percent": 99, "on_the_dopant_percent": 0.1}, "valence_edge": {"shift_eV": 0.037, "weight_kept_percent": 94, "on_the_dopant_percent": 2.8}, "next_valleys": [{"band": "conduction", "at": "K", "from_the_edge_when_undoped_eV": 0.026, "change_eV": 0.0}, {"band": "valence", "at": "K", "from_the_edge_when_undoped_eV": 0.038, "change_eV": 0.001}], "free_holes": {"with_the_dopant": {"fermi_level_below_the_valence_edge_eV": 0.068, "fermi_level_below_the_conduction_edge_eV": 1.127, "optical_mass_in_electron_masses": 1.14, "unscreened_plasma_energy_eV": 0.56}, "undoped_in_a_uniform_background": {"gap_change_eV": 0.002, "fermi_level_below_the_valence_edge_eV": 0.09, "absorption_edge's_rise_eV": 0.056, "optical_mass_in_electron_masses": 1.1, "unscreened_plasma_energy_eV": 0.571}, "undoped_with_rigid_bands": {"fermi_level_below_the_valence_edge_eV": 0.09, "absorption_edge's_rise_eV": 0.055, "optical_mass_in_electron_masses": 1.09, "optical_mass_by_axis": {"across c": 0.931, "along c": 1.68}, "unscreened_plasma_energy_eV": 0.572, "states_at_the_fermi_level_per_eV_cm3": 5.7e+21}}, "band_at_the_fermi_surface": {"slope_over_the_undoped_band's": 0.96, "at_each_pair_of_k_points": [0.96, 0.96], "with_only_the_seven_nearest_put_down_to_the_array": 0.9, "with_the_array's_own_slowing": 0.56, "weight_kept_percent": 70, "on_the_dopant_percent": 6.1, "mostly_in_its_shell": "p", "on_the_replaced_atom_when_undoped_percent": 0.3}, "notes": ["It may also have a state with a moment, as another method does. Their energies weren't compared.", "The mass with the dopant is rough, and may change much with the cell, since the band keeps only 70% of its weight at the sampled k-points.", "It's given no absorption edge with the dopant, since the conduction band wasn't followed at that transition's k-point."]}, "LAK, a meta-GGA made for gaps and bonding": {"k_mesh": "3×3×3, through Γ", "spin": "It was started with a moment, and the array's moments are all parallel. An edge's level is the two spins' mean.", "outcome": "Each dopant gives 1 free hole to the host's valence band, or 2.6×10²⁰ cm⁻³.", "undoped_gap_eV": 0.942, "gap_change_eV": -0.029, "conduction_edge": {"shift_eV": 0.011, "weight_kept_percent": 99, "on_the_dopant_percent": 0.1, "minority_spin_over_majority_eV": 0.001}, "valence_edge": {"shift_eV": 0.04, "weight_kept_percent": 92, "on_the_dopant_percent": 3.3, "minority_spin_over_majority_eV": 0.013}, "next_valleys": [{"band": "conduction", "at": "K", "from_the_edge_when_undoped_eV": 0.171, "change_eV": 0.0}, {"band": "valence", "at": "K", "from_the_edge_when_undoped_eV": 0.025, "change_eV": 0.01}], "free_holes": {"undoped_in_a_uniform_background": {"gap_change_eV": 0.0, "fermi_level_below_the_valence_edge_eV": 0.081, "optical_mass_in_electron_masses": 1.14, "unscreened_plasma_energy_eV": 0.561}, "undoped_with_rigid_bands": {"fermi_level_below_the_valence_edge_eV": 0.081, "optical_mass_in_electron_masses": 1.13, "optical_mass_by_axis": {"across c": 0.969, "along c": 1.72}, "unscreened_plasma_energy_eV": 0.562, "states_at_the_fermi_level_per_eV_cm3": 5.9e+21}}, "notes": ["We couldn't follow the unfolded band at the sampled k-points, where the dopant mixes strongly with it or another band crosses it, so it's given no Fermi level or mass."]}, "no_result": {"HSE06": "It wasn't run in this cell."}}, "run_times": ["PBEsol relaxation of a doped cell in VASP, 6 runs (72 atoms): 1,284 to 2,183 s each on 8 vCPUs (AMD EPYC, Intel Xeon).", "r²SCAN+rVV10 relaxation of a doped cell in VASP, 4 runs (72 to 150 atoms): 2,480 to 6,928 s each on 32 vCPUs (AMD EPYC, Intel Xeon).", "r²SCAN bands of the doped cell in VASP, 2 runs (150 atoms): 3,251 to 9,615 s each on 32 vCPUs (AMD EPYC).", "r²SCAN bands of the undoped cell in VASP (150 atoms): 2,387 s on 32 vCPUs (AMD EPYC).", "r²SCAN bands of the undoped cell with carriers in a uniform background in VASP (150 atoms): 3,092 s on 32 vCPUs (AMD EPYC).", "TASK bands of the doped cell in VASP (150 atoms): 8,348 s on 32 vCPUs (AMD EPYC).", "TASK bands of the undoped cell in VASP (150 atoms): 3,473 s on 32 vCPUs (AMD EPYC).", "TASK bands of the undoped cell with carriers in a uniform background in VASP (150 atoms): 3,536 s on 32 vCPUs (AMD EPYC).", "LAK bands of the doped cell in VASP (150 atoms): 6,856 s on 32 vCPUs (Intel Xeon).", "LAK bands of the undoped cell in VASP (150 atoms): 2,995 s on 32 vCPUs (AMD EPYC).", "LAK bands of the undoped cell with carriers in a uniform background in VASP (150 atoms): 2,896 s on 32 vCPUs (Intel Xeon).", "r²SCAN+rVV10 stress of the doped cell in VASP (150 atoms): 18,125 s on 32 vCPUs (Intel Xeon).", "r²SCAN+rVV10 stress of the undoped cell in VASP (150 atoms): 5,541 s on 32 vCPUs (AMD EPYC)."]}